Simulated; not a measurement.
{"material": "amorphous Mg₀.₆Ti₀.₄O₁.₄ on Si", "family": "amorphous insulators on silicon, germanium and other cubic channels", "design": {"channel": "Si", "host": "Mg", "guest": "Ti", "share": 0.4, "nitrogen": 0}, "what": "one periodic stack of amorphous Mg₀.₆Ti₀.₄O₁.₄ and Si(001), with two interfaces", "formula": "Mg33Ti22O93Si88", "method": "A stack is periodic, with two abrupt interfaces on Si(001), and has no native oxide, interlayer, hydrogen or fixed charge. The insulator has just enough extra anions to take the electrons of the faces' cut bonds. The insulator was melted and quenched between the faces by the learned potential PET-MAD, with every mass set to 25 u, under restraints that keep the channel whole, its back bonds free of anions, the anions apart and the film unpolarised. Then r²SCAN relaxed it for up to about eight steps at one k-point, with the channel's inner planes held, and lined up the two sides by the potentials at their atoms. The insulator's edges are medians over 6 cells of the glass alone, which PET-MAD quenched and r²SCAN relaxed. They are from PBE0 with 1/ε∞ of exact exchange, in one snapshot of PET-MAD's zero-point and 300 K vibrations. The channel's edges are HSE06's at r²SCAN's lattice, with the valence edge raised as spin–orbit coupling raises r²SCAN's. The code is our DFT code, but for the channel's lattice and spin–orbit shift and the glass's ε∞, which are VASP's.", "check_against_measurements": {"summary": "This method failed its check, against internal photoemission from one group on 12 channels and photoemission from seven groups on silicon. Between channels, a change in the insulator's conduction edge over the channel's valence edge was 0.68 eV off (root mean square), where 0.5 was allowed and predicting no change gives 0.70. A change of insulator was 0.69 eV off for electrons, against 0.64, and 0.87 for holes, against 0.92. Without silica, both were about twice as far off as predicting no change. Against internal photoemission, the conduction edges of insulators other than silica lay 0.5 eV too low on silicon, on average, and 0.5 eV too high on germanium. Barriers for holes were 0.7 eV too high on average, and Al₂O₃'s and HfO₂'s on silicon 0.9 to 2.3 eV too high. Nine of the alloy channels weren't compared, SiGe among them. The channel's gap, which the barrier for electrons subtracts, is unchecked, as are the density, the permittivity and the bonds.", "properties": {}}, "caveats": ["The potential feels no long-range field, and it sets where the ions near the interface end up, and so the interface's dipole. Melting eight pairs again in r²SCAN moved their mean barriers by up to 0.7 eV, and the standard errors leave that out.", "A stack has a gap if r²SCAN gives it over 0.3 eV at its one k-point. The others are averaged in, and the mean is unsound if they are the majority.", "By our own rule, a cell is partly crystallised if its cations' strongest Bragg peak is over half a perfect crystal's. Glassy ones have 0.15 to 0.4 of it, and some lie between.", "The hybrid's gaps of these glasses can miss those of real films by about 2 eV either way. Silica's is 9.9 eV against a measured 8.9 (Afanas'ev and Stesmans, 2000)."], "against_photoemission": "This very pair wasn't compared. In the check's MgO on Si, the insulator's conduction edge over the channel's valence edge is 0.80 eV below one group's measured value, and the barrier for holes is 0.31 eV above what follows from that group's gap of the insulator. This design may miss by another amount.", "this_stack": {"electron_barrier_ev": 0.962, "hole_barrier_ev": 3.778, "r2scan_gap_at_one_k_point_ev": 0.567}, "mean_of_all_stacks": {"electron_barrier_ev": 1.045, "hole_barrier_ev": 3.691, "percent_with_a_gap": 90.0}, "partly_crystallised": false, "strongest_bragg_peak_of_the_cations": 0.254, "mean_atom_of_the_channel_faces": {"bonds_to_insulator_anions": 2.0, "bonds_to_insulator_cations": 0.125, "bonds_along_the_face": 0.0, "share_with_under_four_bonds": 0.0}, "largest_force_left_ev_angstrom": 0.056, "quench_ps": 14.4, "structure_from_learned_potential": {"lattice_angstrom": [[10.88, 0.0, 0.0], [0.0, 10.88, 0.0], [0.0, 0.0, 31.06]], "sites_fractional": [["Si", 0.9741, 0.9883, 0.4361], ["Si", 0.2778, 0.2712, 0.4399], ["Si", 0.0152, 0.5327, 0.4364], ["Si", 0.2208, 0.7433, 0.4401], ["Si", 0.5143, 0.0297, 0.4408], ["Si", 0.7379, 0.2234, 0.4401], ["Si", 0.4793, 0.4814, 0.431], ["Si", 0.7804, 0.7668, 0.4363], ["Si", 0.1226, 0.3747, 0.3987], ["Si", 0.3775, 0.1298, 0.3935], ["Si", 0.123, 0.8831, 0.3942], ["Si", 0.3663, 0.6318, 0.3949], ["Si", 0.6329, 0.3725, 0.3951], ["Si", 0.8696, 0.1242, 0.3915], ["Si", 0.6194, 0.8731, 0.3997], ["Si", 0.8795, 0.631, 0.3895], ["Si", 0.0009, 0.2516, 0.3517], ["Si", 0.2518, 0.0031, 0.3509], ["Si", 0.0052, 0.7564, 0.3484], ["Si", 0.2459, 0.4993, 0.3516], ["Si", 0.5045, 0.2523, 0.3499], ["Si", 0.7434, 0.9947, 0.3509], ["Si", 0.499, 0.7512, 0.3523], ["Si", 0.751, 0.5002, 0.3503], ["Si", 0.125, 0.125, 0.3065], ["Si", 0.375, 0.375, 0.3065], ["Si", 0.125, 0.625, 0.3065], ["Si", 0.375, 0.875, 0.3065], ["Si", 0.625, 0.125, 0.3065], ["Si", 0.875, 0.375, 0.3065], ["Si", 0.625, 0.625, 0.3065], ["Si", 0.875, 0.875, 0.3065], ["Si", 0.0, 0.0, 0.2627], ["Si", 0.25, 0.25, 0.2627], ["Si", 0.0, 0.5, 0.2627], ["Si", 0.25, 0.75, 0.2627], ["Si", 0.5, 0.0, 0.2627], ["Si", 0.75, 0.25, 0.2627], ["Si", 0.5, 0.5, 0.2627], ["Si", 0.75, 0.75, 0.2627], ["Si", 0.125, 0.375, 0.2189], ["Si", 0.375, 0.125, 0.2189], ["Si", 0.125, 0.875, 0.2189], ["Si", 0.375, 0.625, 0.2189], ["Si", 0.625, 0.375, 0.2189], ["Si", 0.875, 0.125, 0.2189], ["Si", 0.625, 0.875, 0.2189], ["Si", 0.875, 0.625, 0.2189], ["Si", 0.0, 0.25, 0.1751], ["Si", 0.25, 0.0, 0.1751], ["Si", 0.0, 0.75, 0.1751], ["Si", 0.25, 0.5, 0.1751], ["Si", 0.5, 0.25, 0.1751], ["Si", 0.75, 0.0, 0.1751], ["Si", 0.5, 0.75, 0.1751], ["Si", 0.75, 0.5, 0.1751], ["Si", 0.125, 0.125, 0.1314], ["Si", 0.375, 0.375, 0.1314], ["Si", 0.125, 0.625, 0.1314], ["Si", 0.375, 0.875, 0.1314], ["Si", 0.625, 0.125, 0.1314], ["Si", 0.875, 0.375, 0.1314], ["Si", 0.625, 0.625, 0.1314], ["Si", 0.875, 0.875, 0.1314], ["Si", 1.0, 0.9996, 0.087], ["Si", 0.2509, 0.2489, 0.0851], ["Si", 0.9949, 0.5038, 0.0877], ["Si", 0.2532, 0.7454, 0.0884], ["Si", 0.4959, 0.0032, 0.086], ["Si", 0.7505, 0.2475, 0.0878], ["Si", 0.5025, 0.4972, 0.0857], ["Si", 0.7494, 0.7491, 0.0851], ["Si", 0.1228, 0.3821, 0.0451], ["Si", 0.3695, 0.1213, 0.0372], ["Si", 0.1209, 0.8638, 0.046], ["Si", 0.3756, 0.6216, 0.0424], ["Si", 0.6239, 0.3643, 0.042], ["Si", 0.8726, 0.1225, 0.0431], ["Si", 0.6244, 0.8796, 0.0428], ["Si", 0.8686, 0.6181, 0.0393], ["Si", 0.9861, 0.2671, 0.003], ["Si", 0.258, 0.9608, 0.9993], ["Si", 0.0156, 0.7273, 0.9982], ["Si", 0.2261, 0.5216, 0.9991], ["Si", 0.5208, 0.226, 0.9933], ["Si", 0.7317, 0.0185, 0.997], ["Si", 0.4844, 0.7664, 0.0005], ["Si", 0.7661, 0.4637, 0.9962], ["O", 0.979, 0.4485, 0.87], ["O", 0.7683, 0.9481, 0.8621], ["O", 0.203, 0.3122, 0.6116], ["O", 0.1879, 0.9687, 0.9537], ["O", 0.253, 0.2139, 0.4877], ["O", 0.1311, 0.634, 0.9855], ["O", 0.5079, 0.0551, 0.8251], ["O", 0.8824, 0.3686, 0.9805], ["O", 0.9276, 0.645, 0.8085], ["O", 0.2516, 0.0276, 0.5507], ["O", 0.5217, 0.2988, 0.8588], ["Mg", 0.9465, 0.3174, 0.9177], ["Ti", 0.2367, 0.0408, 0.6883], ["O", 0.9595, 0.4169, 0.6247], ["O", 0.6336, 0.0983, 0.6522], ["Ti", 0.3148, 0.9681, 0.603], ["O", 0.038, 0.9449, 0.8823], ["Mg", 0.2837, 0.8044, 0.7394], ["O", 0.7837, 0.3043, 0.8884], ["Ti", 0.8666, 0.6391, 0.5268], ["O", 0.4839, 0.2792, 0.9452], ["O", 0.7907, 0.1837, 0.8091], ["O", 0.0525, 0.2254, 0.7831], ["Ti", 0.0436, 0.0653, 0.7523], ["Ti", 0.3437, 0.645, 0.5975], ["Mg", 0.4261, 0.8611, 0.9196], ["O", 0.9987, 0.2329, 0.5479], ["Mg", 0.8809, 0.804, 0.78], ["Ti", 0.0381, 0.2777, 0.6053], ["Ti", 0.1445, 0.9186, 0.8327], ["O", 0.0032, 0.2016, 0.8686], ["O", 0.012, 0.6911, 0.5487], ["Mg", 0.5236, 0.086, 0.7023], ["Mg", 0.3844, 0.1444, 0.5262], ["O", 0.443, 0.8015, 0.7743], ["O", 0.4492, 0.0116, 0.4875], ["O", 0.0469, 0.2196, 0.9581], ["O", 0.2904, 0.3924, 0.8621], ["O", 0.0271, 0.4248, 0.7185], ["O", 0.6754, 0.3134, 0.6144], ["Ti", 0.1427, 0.3476, 0.7524], ["Mg", 0.0602, 0.7966, 0.6875], ["O", 0.7767, 0.748, 0.5656], ["O", 0.4474, 0.261, 0.678], ["O", 0.5288, 0.0051, 0.9077], ["O", 0.6286, 0.7288, 0.7], ["O", 0.6136, 0.5109, 0.5613], ["Ti", 0.6002, 0.9525, 0.8592], ["O", 0.52, 0.7989, 0.8616], ["Ti", 0.4307, 0.3432, 0.7396], ["O", 0.4921, 0.4355, 0.7868], ["Mg", 0.9059, 0.3611, 0.5144], ["O", 0.8509, 0.4909, 0.5559], ["O", 0.8748, 0.8796, 0.449], ["Ti", 0.4447, 0.4504, 0.8431], ["Mg", 0.1834, 0.5312, 0.8483], ["Mg", 0.0293, 0.5821, 0.6074], ["Ti", 0.543, 0.5998, 0.671], ["O", 0.3904, 0.6665, 0.694], ["Ti", 0.6, 0.1354, 0.5971], ["Mg", 0.1753, 0.2263, 0.8402], ["O", 0.1353, 0.9319, 0.7246], ["O", 0.9787, 0.7801, 0.9515], ["Mg", 0.7091, 0.6036, 0.8264], ["O", 0.5293, 0.7321, 0.9519], ["Mg", 0.1288, 0.8346, 0.539], ["Mg", 0.8578, 0.8612, 0.9116], ["O", 0.2164, 0.0532, 0.812], ["O", 0.4528, 0.2331, 0.5789], ["Ti", 0.3706, 0.7666, 0.8312], ["Mg", 0.3867, 0.8681, 0.5189], ["Mg", 0.6321, 0.3084, 0.6786], ["O", 0.3698, 0.0115, 0.7233], ["O", 0.0084, 0.0506, 0.4819], ["O", 0.2669, 0.1693, 0.8938], ["O", 0.5543, 0.4636, 0.7027], ["O", 0.5574, 0.2205, 0.7492], ["Mg", 0.8203, 0.077, 0.6652], ["Mg", 0.9262, 0.3228, 0.683], ["Ti", 0.8947, 0.8381, 0.596], ["Mg", 0.1307, 0.8172, 0.918], ["O", 0.2433, 0.8089, 0.4865], ["O", 0.702, 0.7582, 0.789], ["Mg", 0.0187, 0.5875, 0.7528], ["Ti", 0.7276, 0.4638, 0.5991], ["O", 0.717, 0.0872, 0.5628], ["Mg", 0.6417, 0.6378, 0.9174], ["Mg", 0.8033, 0.7256, 0.6754], ["O", 0.35, 0.6084, 0.8376], ["Mg", 0.3789, 0.0905, 0.7827], ["O", 0.3134, 0.2625, 0.772], ["O", 0.7906, 0.9582, 0.9561], ["O", 0.9657, 0.1743, 0.6406], ["O", 0.9198, 0.7332, 0.7236], ["Mg", 0.6245, 0.3681, 0.9088], ["Ti", 0.2606, 0.5671, 0.6851], ["Mg", 0.6032, 0.8232, 0.5838], ["O", 0.7997, 0.9027, 0.6375], ["Ti", 0.5985, 0.8199, 0.7501], ["O", 0.1983, 0.604, 0.6291], ["Ti", 0.8634, 0.3189, 0.8382], ["O", 0.8081, 0.2425, 0.4855], ["Ti", 0.5176, 0.6012, 0.5262], ["O", 0.1631, 0.6675, 0.7171], ["O", 0.9811, 0.9442, 0.5616], ["Mg", 0.4432, 0.1455, 0.8822], ["O", 0.2891, 0.8001, 0.5745], ["O", 0.3988, 0.4776, 0.6333], ["O", 0.2174, 0.9032, 0.6488], ["O", 0.7984, 0.6819, 0.8854], ["O", 0.7134, 0.5715, 0.6439], ["O", 0.3742, 0.8672, 0.9839], ["O", 0.4972, 0.6962, 0.6156], ["O", 0.9918, 0.9493, 0.7993], ["O", 0.2711, 0.4584, 0.9563], ["Ti", 0.9466, 0.6143, 0.8655], ["Mg", 0.1133, 0.0959, 0.9173], ["Ti", 0.3679, 0.3069, 0.6264], ["O", 0.632, 0.1275, 0.9847], ["O", 0.1417, 0.1646, 0.7105], ["O", 0.9031, 0.0467, 0.7253], ["O", 0.5408, 0.5477, 0.4722], ["O", 0.5309, 0.7649, 0.5281], ["O", 0.641, 0.9763, 0.7372], ["O", 0.6249, 0.1283, 0.4502], ["O", 0.0958, 0.6736, 0.8772], ["O", 0.1211, 0.6335, 0.4486], ["Mg", 0.9041, 0.0566, 0.846], ["O", 0.7809, 0.2417, 0.7013], ["Mg", 0.1262, 0.1264, 0.519], ["O", 0.7709, 0.6883, 0.4809], ["O", 0.5762, 0.5308, 0.8709], ["Mg", 0.7501, 0.1285, 0.7502], ["O", 0.4862, 0.9756, 0.5889], ["O", 0.9476, 0.5044, 0.4819], ["Mg", 0.6264, 0.2927, 0.8055], ["O", 0.695, 0.4951, 0.9517], ["O", 0.2808, 0.853, 0.8761], ["O", 0.3107, 0.1082, 0.6374], ["O", 0.361, 0.5715, 0.5462], ["Mg", 0.874, 0.0888, 0.5295], ["O", 0.7622, 0.4293, 0.8124], ["O", 0.9655, 0.7297, 0.6359], ["O", 0.3822, 0.3773, 0.4486], ["O", 0.2824, 0.4208, 0.714], ["O", 0.1362, 0.4704, 0.7904], ["Mg", 0.3099, 0.3236, 0.9226], ["O", 0.2166, 0.7988, 0.7994]]}, "structure_after_r2scan": {"lattice_angstrom": [[10.88, 0.0, 0.0], [0.0, 10.88, 0.0], [0.0, 0.0, 31.06]], "sites_fractional": [["Si", 0.9767, 0.9871, 0.4362], ["Si", 0.2813, 0.2738, 0.4399], ["Si", 0.0162, 0.5338, 0.437], ["Si", 0.2217, 0.7414, 0.4394], ["Si", 0.5178, 0.0324, 0.4407], ["Si", 0.7405, 0.2238, 0.4405], ["Si", 0.4806, 0.4809, 0.4292], ["Si", 0.7826, 0.7686, 0.4373], ["Si", 0.1227, 0.3748, 0.3997], ["Si", 0.3788, 0.1307, 0.3939], ["Si", 0.1246, 0.8823, 0.3944], ["Si", 0.3668, 0.6314, 0.3945], ["Si", 0.6354, 0.372, 0.3952], ["Si", 0.8713, 0.1238, 0.3923], ["Si", 0.6204, 0.8733, 0.4007], ["Si", 0.8792, 0.6314, 0.3904], ["Si", 0.0015, 0.2517, 0.3518], ["Si", 0.2527, 0.0035, 0.3508], ["Si", 0.005, 0.756, 0.3486], ["Si", 0.2453, 0.499, 0.3514], ["Si", 0.5055, 0.2525, 0.3498], ["Si", 0.7444, 0.9949, 0.3512], ["Si", 0.5, 0.7518, 0.3521], ["Si", 0.7518, 0.5007, 0.3501], ["Si", 0.125, 0.125, 0.3065], ["Si", 0.375, 0.375, 0.3065], ["Si", 0.125, 0.625, 0.3065], ["Si", 0.375, 0.875, 0.3065], ["Si", 0.625, 0.125, 0.3065], ["Si", 0.875, 0.375, 0.3065], ["Si", 0.625, 0.625, 0.3065], ["Si", 0.875, 0.875, 0.3065], ["Si", 0.0, 0.0, 0.2627], ["Si", 0.25, 0.25, 0.2627], ["Si", 0.0, 0.5, 0.2627], ["Si", 0.25, 0.75, 0.2627], ["Si", 0.5, 0.0, 0.2627], ["Si", 0.75, 0.25, 0.2627], ["Si", 0.5, 0.5, 0.2627], ["Si", 0.75, 0.75, 0.2627], ["Si", 0.125, 0.375, 0.2189], ["Si", 0.375, 0.125, 0.2189], ["Si", 0.125, 0.875, 0.2189], ["Si", 0.375, 0.625, 0.2189], ["Si", 0.625, 0.375, 0.2189], ["Si", 0.875, 0.125, 0.2189], ["Si", 0.625, 0.875, 0.2189], ["Si", 0.875, 0.625, 0.2189], ["Si", 0.0, 0.25, 0.1751], ["Si", 0.25, 0.0, 0.1751], ["Si", 0.0, 0.75, 0.1751], ["Si", 0.25, 0.5, 0.1751], ["Si", 0.5, 0.25, 0.1751], ["Si", 0.75, 0.0, 0.1751], ["Si", 0.5, 0.75, 0.1751], ["Si", 0.75, 0.5, 0.1751], ["Si", 0.125, 0.125, 0.1314], ["Si", 0.375, 0.375, 0.1314], ["Si", 0.125, 0.625, 0.1314], ["Si", 0.375, 0.875, 0.1314], ["Si", 0.625, 0.125, 0.1314], ["Si", 0.875, 0.375, 0.1314], ["Si", 0.625, 0.625, 0.1314], ["Si", 0.875, 0.875, 0.1314], ["Si", 0.0012, 0.9991, 0.0875], ["Si", 0.2522, 0.2483, 0.0858], ["Si", 0.9955, 0.5034, 0.088], ["Si", 0.2537, 0.7457, 0.0886], ["Si", 0.4963, 0.0029, 0.0865], ["Si", 0.7517, 0.2467, 0.088], ["Si", 0.5035, 0.4969, 0.0863], ["Si", 0.7503, 0.7488, 0.086], ["Si", 0.1248, 0.381, 0.0464], ["Si", 0.3717, 0.1234, 0.0375], ["Si", 0.1231, 0.8659, 0.0461], ["Si", 0.3776, 0.6216, 0.0431], ["Si", 0.6259, 0.3658, 0.0426], ["Si", 0.8747, 0.1209, 0.0435], ["Si", 0.6259, 0.879, 0.0441], ["Si", 0.8708, 0.621, 0.0397], ["Si", 0.989, 0.2663, 0.0049], ["Si", 0.2631, 0.962, 0.0004], ["Si", 0.02, 0.7288, 0.9991], ["Si", 0.2277, 0.5209, 0.0012], ["Si", 0.526, 0.2261, 0.9947], ["Si", 0.7329, 0.0162, 0.9987], ["Si", 0.4875, 0.7666, 0.002], ["Si", 0.7707, 0.4644, 0.9982], ["O", 0.9823, 0.4512, 0.8726], ["O", 0.7786, 0.954, 0.8635], ["O", 0.22, 0.3065, 0.6111], ["O", 0.1955, 0.9716, 0.9542], ["O", 0.258, 0.2163, 0.488], ["O", 0.1323, 0.6321, 0.9872], ["O", 0.5182, 0.0592, 0.8263], ["O", 0.8864, 0.3687, 0.9826], ["O", 0.9419, 0.6462, 0.809], ["O", 0.2619, 0.0313, 0.5516], ["O", 0.5325, 0.3012, 0.86], ["Mg", 0.953, 0.3206, 0.9201], ["Ti", 0.2508, 0.0393, 0.6882], ["O", 0.9847, 0.4151, 0.6255], ["O", 0.6464, 0.0958, 0.652], ["Ti", 0.3252, 0.9671, 0.6027], ["O", 0.0496, 0.948, 0.8821], ["Mg", 0.2951, 0.7985, 0.7393], ["O", 0.7898, 0.303, 0.891], ["Ti", 0.8716, 0.6378, 0.5268], ["O", 0.4903, 0.2798, 0.9463], ["O", 0.801, 0.1879, 0.8097], ["O", 0.07, 0.221, 0.7836], ["Ti", 0.0574, 0.0645, 0.7515], ["Ti", 0.3521, 0.6465, 0.5968], ["Mg", 0.4366, 0.8619, 0.9206], ["O", 0.0077, 0.2329, 0.548], ["Mg", 0.8942, 0.8039, 0.7796], ["Ti", 0.0536, 0.2749, 0.6049], ["Ti", 0.1559, 0.919, 0.833], ["O", 0.0103, 0.2057, 0.8692], ["O", 0.0169, 0.6908, 0.5493], ["Mg", 0.5365, 0.0888, 0.7022], ["Mg", 0.3915, 0.1489, 0.5253], ["O", 0.455, 0.8071, 0.7743], ["O", 0.4538, 0.0125, 0.4879], ["O", 0.0498, 0.2185, 0.9598], ["O", 0.3036, 0.4013, 0.8646], ["O", 0.037, 0.4216, 0.7201], ["O", 0.6846, 0.3167, 0.6142], ["Ti", 0.1556, 0.3469, 0.7531], ["Mg", 0.0704, 0.7938, 0.6872], ["O", 0.7828, 0.7487, 0.5679], ["O", 0.4622, 0.2623, 0.6782], ["O", 0.5367, 0.0077, 0.9088], ["O", 0.639, 0.7316, 0.7005], ["O", 0.6174, 0.5145, 0.5592], ["Ti", 0.6104, 0.9578, 0.8605], ["O", 0.5326, 0.8032, 0.862], ["Ti", 0.445, 0.3446, 0.7398], ["O", 0.504, 0.4356, 0.7876], ["Mg", 0.9114, 0.3604, 0.5153], ["O", 0.8598, 0.4905, 0.5584], ["O", 0.8774, 0.8802, 0.4512], ["Ti", 0.4564, 0.4526, 0.8442], ["Mg", 0.1997, 0.54, 0.8475], ["Mg", 0.0402, 0.5815, 0.6059], ["Ti", 0.5531, 0.6023, 0.6717], ["O", 0.3992, 0.6669, 0.6954], ["Ti", 0.6083, 0.1252, 0.5969], ["Mg", 0.182, 0.2253, 0.8406], ["O", 0.1485, 0.9293, 0.7244], ["O", 0.9867, 0.7823, 0.9518], ["Mg", 0.7161, 0.6084, 0.8279], ["O", 0.5358, 0.7328, 0.9534], ["Mg", 0.1341, 0.8304, 0.538], ["Mg", 0.8645, 0.864, 0.913], ["O", 0.231, 0.0525, 0.8135], ["O", 0.466, 0.2296, 0.5789], ["Ti", 0.3836, 0.772, 0.8312], ["Mg", 0.3905, 0.868, 0.5171], ["Mg", 0.6456, 0.3142, 0.6779], ["O", 0.3834, 0.0146, 0.7235], ["O", 0.0145, 0.0481, 0.4823], ["O", 0.2738, 0.1746, 0.8943], ["O", 0.5653, 0.4665, 0.7039], ["O", 0.5717, 0.2231, 0.7496], ["Mg", 0.8334, 0.0787, 0.6649], ["Mg", 0.9406, 0.3222, 0.6821], ["Ti", 0.9057, 0.837, 0.5968], ["Mg", 0.1391, 0.8205, 0.9188], ["O", 0.2474, 0.8076, 0.4859], ["O", 0.7146, 0.7625, 0.7898], ["Mg", 0.029, 0.5859, 0.7528], ["Ti", 0.7287, 0.4672, 0.5977], ["O", 0.7303, 0.0798, 0.5643], ["Mg", 0.6518, 0.6398, 0.9194], ["Mg", 0.8144, 0.7266, 0.6756], ["O", 0.366, 0.613, 0.8363], ["Mg", 0.3908, 0.0914, 0.7829], ["O", 0.3276, 0.2633, 0.7725], ["O", 0.788, 0.951, 0.9578], ["O", 0.9809, 0.1736, 0.6409], ["O", 0.931, 0.7311, 0.7238], ["Mg", 0.6317, 0.3702, 0.9109], ["Ti", 0.2719, 0.5649, 0.6847], ["Mg", 0.6084, 0.8162, 0.5815], ["O", 0.8226, 0.904, 0.641], ["Ti", 0.6112, 0.8241, 0.7505], ["O", 0.2092, 0.6036, 0.6287], ["Ti", 0.8692, 0.3223, 0.8412], ["O", 0.8116, 0.243, 0.4863], ["Ti", 0.5182, 0.5993, 0.5234], ["O", 0.1727, 0.6639, 0.7171], ["O", 0.9929, 0.9418, 0.5627], ["Mg", 0.4515, 0.1498, 0.8838], ["O", 0.2968, 0.8007, 0.5736], ["O", 0.4102, 0.4774, 0.6344], ["O", 0.2293, 0.9022, 0.6485], ["O", 0.8073, 0.6847, 0.8856], ["O", 0.7192, 0.5717, 0.644], ["O", 0.3784, 0.8672, 0.9849], ["O", 0.5044, 0.6967, 0.6164], ["O", 0.0042, 0.9503, 0.7993], ["O", 0.2728, 0.4581, 0.9582], ["Ti", 0.9563, 0.6166, 0.8662], ["Mg", 0.1215, 0.0998, 0.9183], ["Ti", 0.3829, 0.3062, 0.6262], ["O", 0.6357, 0.1268, 0.9858], ["O", 0.156, 0.1628, 0.7106], ["O", 0.9149, 0.0492, 0.7259], ["O", 0.5465, 0.5497, 0.4696], ["O", 0.5319, 0.7622, 0.5273], ["O", 0.6539, 0.9801, 0.7382], ["O", 0.6267, 0.1311, 0.4524], ["O", 0.1064, 0.6753, 0.878], ["O", 0.1213, 0.6342, 0.4507], ["Mg", 0.9149, 0.0596, 0.8454], ["O", 0.793, 0.2441, 0.7004], ["Mg", 0.1339, 0.1249, 0.5184], ["O", 0.7728, 0.6915, 0.4827], ["O", 0.585, 0.5341, 0.8728], ["Mg", 0.7631, 0.1342, 0.7502], ["O", 0.4986, 0.971, 0.5895], ["O", 0.9493, 0.5066, 0.4835], ["Mg", 0.6363, 0.295, 0.8063], ["O", 0.7029, 0.4965, 0.9529], ["O", 0.2927, 0.853, 0.8769], ["O", 0.3285, 0.1049, 0.6383], ["O", 0.3651, 0.5683, 0.5461], ["Mg", 0.8819, 0.0885, 0.5287], ["O", 0.7697, 0.4338, 0.8152], ["O", 0.9761, 0.7251, 0.636], ["O", 0.3855, 0.3795, 0.4501], ["O", 0.2935, 0.4204, 0.7145], ["O", 0.1487, 0.4684, 0.7916], ["Mg", 0.3178, 0.3275, 0.9241], ["O", 0.228, 0.7982, 0.7997]]}, "definitions": "The barrier for holes is the channel's valence edge less the insulator's, and that for electrons is the insulator's conduction edge less the channel's. By our own rule, the glass's valence edge passes over one filled level for every 20 anions, which in oxides usually puts it 0.2 to 0.7 eV under the highest, and with nitrogen can put it further. Its conduction edge passes over up to as many empty levels that are spread over fewer than ten atoms.", "run_times": ["r²SCAN and HSE06 on the channel's crystal in our DFT code (8 atoms): 26 s on 16 vCPUs (Intel Xeon).", "melt, quench and vibrations of the glass with PET-MAD, 6 runs (120 atoms): 4,976 to 8,808 s each on 4 vCPUs (AMD EPYC).", "r²SCAN relaxation of the glass in our DFT code, 6 runs (120 atoms): 245 to 860 s each on 16 vCPUs (AMD EPYC, Intel Xeon).", "levels of the glass in our DFT code, once with HSE06 and twice with dielectric-dependent PBE0, 6 runs (120 atoms): 356 to 1,437 s each on 16 vCPUs (AMD EPYC, Intel Xeon).", "melt and quench of the insulator on the channel with PET-MAD, 10 runs (236 atoms): 998 to 1,651 s each on 16 vCPUs (AMD EPYC, Intel Xeon).", "r²SCAN relaxation of the stack in our DFT code, 10 runs (236 atoms): 162 to 454 s each on 16 vCPUs (Intel Xeon)."]}